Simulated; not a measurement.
{"formula": "FrTlCl2", "space_group": "R-3m", "property": "band gap", "method": {"name": "HSE06, without phonons or spin–orbit coupling, but for the values that name the coupling", "program": "dft", "known_error": "In our tests on ten halides of Tl or Pb, HSE06 without spin–orbit coupling missed the measured gap by 0.3 eV on average, either way."}, "notes": ["The change that spin–orbit coupling makes to the gap is from HSE06 made self-consistent with it.", "In our tests on five halides of Tl or Pb, HSE06's gap with the coupling was 0.4 to 1.0 eV narrower than the measured one.", "Coordinates of k are in the reciprocal axes of the conventional cell.", "The remaining notes are on the crystal's structure and ground state.", "Nearly all the compounds of Fr from which the hull is built are copies of like elements' compounds, so a missing competing phase is likelier than usual."], "structure": {"cell": {"a": 4.744, "c": 23.143}, "sites": [["Fr", "3a", 0, 0, 0], ["Tl", "3b", 0, 0, 0.5], ["Cl", "6c", 0, 0, 0.2401]], "relaxed_in": "r²SCAN+rVV10", "starting_structure": "a guess, made by putting other elements into another crystal's structure, with its cell estimated from like compounds, by learned potentials and a fit to DFT's volumes"}, "values": {"band_gap_eV": 4.2, "gap_type": "indirect", "valence_top_at": "zone-boundary point k = (0.5, 0, 0.5)", "conduction_bottom_at": "zone-boundary point k = (0, 0, 1.5)", "least_direct_gap_eV": 4.52, "least_direct_gap_at": "zone-boundary point k = (0, 0, 1.5)", "band_gap_with_spin_orbit_eV": 4.02, "least_direct_gap_with_spin_orbit_eV": 4.33}, "ground_state": {"method": "r²SCAN+rVV10", "program": "dft", "energy_above_hull_meV_per_atom": 54, "band_gap_eV": 3.56, "band_gap_with_spin_orbit_eV": 3.38, "magnetic_order": "none"}, "run_times": {"this_property": ["HSE06 single point with band energies, 2 runs (4 atoms): 8 s (32 k-points, bands at 1 k-point) and 8 s (36 k-points, bands at 2 k-points) on 16 vCPUs (Intel Xeon).", "HSE06+SOC single point with band energies (4 atoms, 36 k-points, bands at 2 k-points): 3.0 min on 16 vCPUs (Intel Xeon).", "Together these used 52 vCPU-minutes."]}}